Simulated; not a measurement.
{"formula": "Ba2Fe2As4O11", "space_group": "I4/mcm", "property": "dielectric response", "method": {"name": "r²SCAN+U (U = 2.5 eV on Fe) finite displacements for the vibrations and the Born charges, by forces and Berry phases, and HSE06 perturbation theory for the electronic permittivity, at 0 K, in its magnetic order", "program": "dft", "known_error": "In our tests of this method on magnetic insulators in which HSE06 gave a value, most of them with a U, the electronic permittivity was typically 5% from the measured one (12 crystals, whose mean errors reached 10%), and the static one typically 7% (15, many measured at room temperature, whose mean errors reached 21%)."}, "notes": ["Perturbation theory here doesn't take r²SCAN with spin, so the electronic permittivity is HSE06's, on the same structure.", "The indices and the reflectance, at normal incidence, hold well below the gap and above the vibrations, and the polarisability is by Clausius and Mossotti's relation. A single permittivity is a mean over directions, and the single index and the reflectance follow from the mean electronic permittivity. The principal indices are listed lowest first, and the birefringence is their spread.", "Tensors have x along a and y in the plane of a and b, and a Born tensor is that of the atom at its site's listed position, with a row for each direction of the field. An element's sites are numbered in the structure's order.", "The listed frequencies are harmonic, at Γ and transverse, with each degenerate set given once. Stability away from Γ wasn't calculated.", "The remaining notes are on the crystal's structure and ground state.", "In our tests on oxides, the gap in r²SCAN with a U missed measured ones by 0.5 eV on average, and was about as often too wide as too narrow.", "r²SCAN+U can choose the wrong magnetic order, or give one to a crystal that really has none."], "structure": {"cell": {"a": 8.694, "c": 16.225}, "sites": [["Ba", "8h", 0.1726, 0.6726, 0], ["Fe", "8f", 0, 0, 0.1396], ["As", "16l", 0.1363, 0.6363, 0.3353], ["O", "4a", 0, 0, 0.25], ["O", "8g", 0, 0.5, 0.1168], ["O", "32m", 0.0763, 0.2089, 0.103]], "relaxed_in": "r²SCAN+U (U = 2.5 eV on Fe)", "starting_structure": "a calculated one from the Open Quantum Materials Database"}, "values": {"static_permittivity": 9.35, "electronic_permittivity": 3.65, "ionic_permittivity": 5.7, "refractive_index": 1.91, "principal_refractive_indices": [1.863, 1.933, 1.933], "birefringence": 0.07, "reflectance_below_the_gap": 0.098, "electronic_polarisability_Å3_per_formula_unit": 34.3, "static_permittivity_tensor": [[10.6, 0, 0], [0, 10.6, 0], [0, 0, 6.95]], "electronic_permittivity_tensor": [[3.74, 0, 0], [0, 3.74, 0], [0, 0, 3.47]], "born_charges_e": [{"site": "Ba", "mean": 2.84, "tensor": [[2.48, 0.28, 0], [0.28, 2.48, 0], [0, 0, 3.55]]}, {"site": "Fe", "mean": 3.47, "tensor": [[4.03, -0.09, 0], [0.09, 4.03, 0], [0, 0, 2.34]]}, {"site": "As", "mean": 2.56, "tensor": [[2.99, -0.06, 0.09], [-0.06, 2.99, 0.09], [-0.02, -0.02, 1.69]]}, {"site": "O1", "mean": -1.59, "tensor": [[-1.04, 0, 0], [0, -1.04, 0], [0, 0, -2.7]]}, {"site": "O2", "mean": -2.14, "tensor": [[-2.5, 1.4, 0], [1.4, -2.5, 0], [0, 0, -1.43]]}, {"site": "O3", "mean": -2.12, "tensor": [[-1.63, -0.51, -0.13], [-0.71, -3.1, -0.73], [0.03, -0.02, -1.62]]}], "infrared_active_frequencies_cm-1": [88, 105, 122, 126, 126, 152, 156, 189, 198, 238, 244, 262, 296, 348, 404, 426, 473, 510, 590, 649, 756, 771, 875], "permittivity_that_each_adds": [0.0, 0.6, 0.04, 0.12, 0.2, 0.47, 0.0, 0.01, 0.11, 0.0, 0.0, 0.05, 2.73, 0.06, 0.04, 0.1, 0.02, 0.24, 0.44, 0.43, 0.01, 0.0, 0.05], "other_optical_frequencies_cm-1": [58, 70, 73, 76, 78, 84, 95, 107, 108, 113, 119, 129, 130, 137, 138, 149, 158, 163, 171, 175, 190, 191, 217, 227, 239, 241, 266, 280, 296, 298, 313, 320, 336, 339, 355, 356, 359, 383, 385, 423, 426, 443, 450, 457, 512, 528, 569, 580, 585, 593, 634, 710, 712, 740, 754, 781, 805, 879], "highest_polar_longitudinal_frequency_cm-1": 896}, "ground_state": {"method": "r²SCAN+U", "program": "dft", "energy_above_hull_meV_per_atom": 0, "magnetic_order": "antiferromagnetic"}, "notes_on_the_results": {"notes": ["Of the 5.70 that the ions add to the mean permittivity, 2.73 comes from the vibration at 296 cm⁻¹ (kinetic energy 68% O and 26% Fe), 0.60 from that at 105 cm⁻¹ (59% Ba, 17% As and 13% O) and 0.47 from that at 152 cm⁻¹ (48% Ba, 36% As and 16% O). The polar vibrations' mean frequency, weighted by what each adds and taken over inverse squares, is 204 cm⁻¹.", "The lowest optical vibration's kinetic energy is 36% As, 35% Ba and 25% O, and the highest one's 90% O.", "The structure's symmetry forbids piezoelectricity.", "For comparison, the crystal was relaxed again and calculated wholly in PBEsol, with a U of 3.5 eV on Fe. Its volume there is 1.2% smaller. Its gap on the k-mesh is then 2.50 eV. That gives a mean electronic permittivity of 4.29 and a static one of 10.6, with the lowest vibration at 52 cm⁻¹. That relaxation, and any run in PBEsol with phonons or Berry phases, count in this record's times, but not in its values."]}, "run_times": {"this_property": ["r²SCAN+U finite-difference Γ-point phonons with their ground state (76 atoms, 18 k-points, spin-polarised): 25 min on 16 vCPUs (Intel Xeon).", "r²SCAN+U single point with Berry-phase polarisation, 22 runs (76 atoms, 32 k-points, spin-polarised): 34 s to 5.4 min each on 16 vCPUs, summing to 56 min.", "HSE06 single point (76 atoms, 4 k-points, spin-polarised): 63 s on 16 vCPUs (AMD EPYC).", "HSE06 DFPT permittivity and Born charges with their ground state (76 atoms, 4 k-points, further k-points of its own for the field's response, spin-polarised): 14 min on 32 vCPUs (Intel Xeon).", "PBEsol+U single point, 2 runs (76 atoms, spin-polarised): 69 s (8 k-points) and 1.7 min (36 k-points) on 4 vCPUs (Intel Xeon).", "PBEsol+U relaxation (76 atoms, 8 k-points, spin-polarised, 6 steps): 27 s on 16 vCPUs (AMD EPYC).", "PBEsol+U single point with band energies, 2 runs (76 atoms, 36 k-points, spin-polarised): 1.7 min (bands at 48 k-points) and 1.9 min (bands at 35 k-points) on 16 vCPUs (AMD EPYC).", "PBEsol+U DFPT Γ-point phonons, permittivity and Born charges with their ground state (76 atoms, 18 k-points, further k-points of its own for the field's response, spin-polarised): 22 min on 16 vCPUs (Intel Xeon).", "Together these used 37 vCPU-hours."]}}